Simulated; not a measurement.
{"formula": "Ag3Sn2Si3P6", "space_group": "I-43m", "property": "point defect", "of": {"defect": "Sn vacancy"}, "method": {"name": "HSE06 supercell at one k-point, with the atoms held where r²SCAN left them after a search in PBEsol, and corrected for its size", "program": "VASP 6.6.1, with our DFT code for the band gap and the permittivities, and pydefect 0.10.1 for the correction", "known_error": "This sort of defect wasn't checked systematically, but donors' levels deeper than 0.1 eV were 0.3 eV from measured ones on average, and anion vacancies' 0.5 eV."}, "notes": ["A shallow level's depth isn't the hybrid's own, since the model takes its mass and permittivity from the study in r²SCAN."], "caution": "Some of these results are doubtful; see the notes after them.", "values": {"host_band_gap_eV": 0.51, "stable_charges": [0, -1, -2], "further_charges_may_be_stable": true, "transition_levels": [{"charges": "0/-1", "above_valence_band_eV": 0.02, "below_conduction_band_eV": 0.49, "kind": "shallow acceptor"}, {"charges": "-1/-2", "above_valence_band_eV": 0.1, "below_conduction_band_eV": 0.42, "kind": "shallow acceptor"}]}, "structure": {"cell": {"a": 10.407}, "sites": [["Ag", "12e", 0.1966, 0, 0], ["Sn", "8c", 0.2053, 0.2053, 0.2053], ["Si", "12d", 0.25, 0.5, 0], ["P", "24g", 0.1257, 0.1257, 0.6266]], "relaxed_in": "r²SCAN", "starting_structure": "a measured one from the Crystallography Open Database"}, "ground_state": {"method": "r²SCAN", "program": "our DFT code", "energy_above_hull_meV_per_atom": 0, "magnetic_order": "none"}, "notes_on_the_results": {"notes": ["Charges from +2 to −2 were calculated, in a supercell of 56 atoms whose images lie 10.4 Å apart. There, at one mean-value k-point, away from Γ, VASP relaxed nine defect structures with PBEsol, and then, with r²SCAN, the best at each charge that the defect held. A relaxation stops, often at its first step in the second functional, once it is predicted to gain under 4 meV more in the first or 8 meV in the second, and that gain is counted. One that runs out of steps may have up to 50 meV left. The size correction (after Kumagai and Oba) uses a static permittivity of 19.6, from our DFT code's perturbation theory with r²SCAN. That functional gives this crystal a direct gap of only 0.40 eV, so the permittivity is a rough one, from a coarse k-mesh that avoids the points of high symmetry.", "VASP then ran HSE06 on two of the defect's structures and on the perfect cell, with the atoms held. Those are the states that were stable in r²SCAN or might become so, and the hybrid hasn't tested any other charge. The valence-band top is the perfect cell's highest level, moved by r²SCAN's step from its k-point to the true top, and the gap of 0.5 eV is HSE06's by our DFT code. These values leave out spin–orbit coupling, which hardly changes the ground state's gap.", "As the Fermi level rises through the gap, the defect's charge goes from 0 to −1, then −2. (0/−1) is shallow: no deeper state of its hole was found, and a hydrogen-like model with a calculated band mass of 0.67 free-electron masses binds it by roughly 0.024 eV. (−1/−2) is shallow: no deeper state of its hole was found, and a hydrogen-like model with a calculated band mass of 0.67 free-electron masses binds it by roughly 0.095 eV. No positive state was found to be stable in the gap.", "Counting from the valence-band top, the study from r²SCAN's energies, in the same gap, has (0/−1) shallow, about 0.024 eV from the valence-band top by a hydrogen-like model; (−1/−2) shallow, about 0.095 eV from the valence-band top by a hydrogen-like model.", "At a charge of −2, its 3 nearest P (at first 2.62 Å away) move about 0.15 Å inwards, and its 3 nearest Ag (at first 3.02 Å away) move by under 0.05 Å on average.", "In HSE06 some of the charge is in a band at a charge of −1, so that state is left out.", "These further numbers aren't settled. A state at a charge of −1 isn't counted, since some of the charge is in a band. If it is counted, then by HSE06's own states, at −1 and −2, (−1/−2) lies 0.08 eV above the valence-band top. The energy of so spread a hole depends on the cell. At its one k-point, the perfect crystal's highest filled level lies 0.03 eV below the valence-band top, and the hole gains up to 0.12 eV by exchange with itself.", "The study in r²SCAN has these doubts, which the hybrid hasn't tested. Two or more of the vacancy's holes can bond the anions around it in many ways, and the search began from few of those. In our tests on cations' vacancies a wider one lowered some states by over 1 eV, and changed the stable charges of 25 of 38, mostly by adding a positive one low in the gap. So at the charges that hold that many holes the energy may be too high, and a stable charge or a level may be missing or wrong.", "The remaining notes are on the crystal's structure and ground state.", "In r²SCAN, a gap as narrow as this crystal's is often half the real one, or less."]}, "run_times": {"this_property": ["Our DFT code, r²SCAN single point (28 atoms, 3×3×3 k-mesh): 10 s on 4 vCPUs (Intel Xeon 6975P-C).", "Our DFT code, HSE06 single point with band energies (28 atoms, 3×3×3 k-mesh, bands at 2 k-points): 2.4 min on 16 vCPUs (AMD EPYC).", "Our DFT code, r²SCAN single point with band energies (28 atoms, 32 k-points, bands at 4 k-points): 20 s on 4 vCPUs (AMD EPYC 9R45).", "Our DFT code, r²SCAN DFPT permittivity and Born charges with their ground state (28 atoms, 3×3×3 k-mesh): 5.4 min on 16 vCPUs (AMD EPYC).", "Our DFT code, r²SCAN DFPT Γ-point phonons with their ground state (28 atoms, 3×3×3 k-mesh): 3.0 min on one H100 GPU.", "pydefect, finite-size charge corrections, 10 runs: 2 to 4 s each on 4 vCPUs, summing to 27 s.", "Its runs, timed or not, include those on the perfect crystal, and the semilocal search for the defect's structures."]}}